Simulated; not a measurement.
{"formula": "Li4VTe3O12", "space_group": "P2", "property": "refractive index and optical absorption", "method": {"name": "r²SCAN by independent particles, moved to HSE06's gap, without excitons, local fields, phonons or spin–orbit coupling", "program": "dft", "known_error": "We have no test on magnets, and in our tests on 54 other crystals with direct gaps over 1.2 eV, it missed the refractive index measured below the gap by 3% on average."}, "notes": ["HSE06 can hold up moments and open a false gap in a compound that is really a metal, as many with one d electron or a mixed valence are.", "The onsets share the error of HSE06's gap. In our tests on seven magnetic oxides of Ti or V, HSE06's gap was 0.9 to 2.2 eV wider than the measured one.", "The remaining notes are on the crystal's structure and ground state.", "r²SCAN can choose the wrong magnetic order, or give one to a crystal that really has none."], "caution": "Some of these results are doubtful; see the notes after them.", "values": {"refractive_index_at_long_wavelengths": 2.03, "electronic_permittivity": 4.13, "refractive_index_at_589_nm": 2.11, "refractive_index_at_589_nm_by_polarisation": {"nearly perpendicular to the bc plane": 2.02, "along b": 2.12, "at 3° from c": 2.17}, "birefringence_at_long_wavelengths": 0.131, "birefringence_at_589_nm": 0.151, "abbe_number": null, "onset_of_direct_absorption_at_1_per_μm_eV": 2.61, "onset_above_band_gap_eV": 0.26, "onset_of_direct_absorption_at_10_per_μm_eV": 3.25, "direct_absorption_at_589_nm_per_μm": 0, "efficiency_of_an_ideal_solar_cell_0.5_μm_thick_by_direct_absorption_percent": 5.2}, "structure": {"cell": {"a": 4.961, "b": 8.752, "c": 5.117, "beta": 94.59}, "sites": [["Li", "1a", 0, 0, 0], ["Li", "1b", 0, 0.3951, 0.5], ["Li", "1c", 0.5, 0.8191, 0], ["Li", "1d", 0.5, 0.5265, 0.5], ["V", "1a", 0, 0.5885, 0], ["Te", "1b", 0, 0.7659, 0.5], ["Te", "1c", 0.5, 0.2943, 0], ["Te", "1d", 0.5, 0.0922, 0.5], ["O", "2e", 0.1947, 0.5963, 0.6845], ["O", "2e", 0.2152, 0.7396, 0.2001], ["O", "2e", 0.2102, 0.9121, 0.6977], ["O", "2e", 0.265, 0.4406, 0.1418], ["O", "2e", 0.282, 0.1357, 0.1454], ["O", "2e", 0.294, 0.2677, 0.6627]], "relaxed_in": "r²SCAN", "starting_structure": "a calculated one from the Alexandria database"}, "ground_state": {"method": "r²SCAN", "program": "dft", "energy_above_hull_meV_per_atom": 71, "magnetic_order": "antiferromagnetic"}, "notes_on_the_results": {"notes": ["Every transition is moved up by 1.56 eV, which makes the least direct gap 2.42 eV, as in HSE06. The band gap in HSE06 is 2.35 eV, and without phonons nothing is absorbed between the two.", "The transition across r²SCAN's least direct gap is forbidden or nearly so: its Kane energy 2|p|²/m is under 0.01 eV. No transition at that point up to 3.0 eV higher has a mean Kane energy of 1 eV.", "Some polarisation reaches 1 per μm at 2.43 eV, but from 2.66 to 2.95 eV none does, and only at 3.05 eV do they all. The first polarisation lies at 15° from c and the last at 17° from a, 63° apart. In between, the strongest absorption falls back to 0.00 per μm, at 2.81 eV.", "Up to 9 eV, the mean ε₂, smoothed by 0.1 eV, has 5 peaks, of which the lowest in energy and the most prominent are 0.84 at 3.2 eV, 2.6 at 4.8 eV, 2.9 at 5.5 eV and 4.3 at 7.3 eV.", "The mean index rises by 0.0677 from 656 to 486 nm, for an Abbe number of 16.3, which doesn't count, since the crystal absorbs at or near those wavelengths.", "Sunlight (AM1.5G) offers 8.1 mA/cm² above the band gap of 2.35 eV, of which a film 500 nm thick on a mirror, with no reflection at its front, absorbs 2.8 by direct transitions. With only the radiative loss of a perfect absorber with that gap, a film's efficiency would be 5.2%. That is as uncertain as the absorption near the edge.", "The shift exceeds the gap that it corrects, so the strength of the absorption near the edge is uncertain. Where that absorption is strong, the index is uncertain too, even at long wavelengths. In a magnet one shift for all transitions is crude, and those within an ion's own shell, which colour many such crystals, are missing. If p, d or f levels of Te form a band edge, spin–orbit coupling mixes them, which can brighten a weak or forbidden transition, though not one that parity forbids, and can shrink the spread between polarisations.", "A weaker band lies below the main absorption, and the onset at 1 per μm may be either's.", "The remaining notes are on the crystal's structure and ground state.", "Another structure of this formula, one from the Materials Project in space group P1, lies 6 meV per atom below the crystal.", "Without a U, the gap in r²SCAN of a compound with moments on an open d shell can be several times too narrow."]}, "run_times": {"this_property": ["HSE06 single point with band energies (40 atoms, 20 k-points, bands at 5 k-points, spin-polarised): 2.8 min on 16 vCPUs (Intel Xeon).", "r²SCAN single point with independent-particle optics (40 atoms, 90 k-points, 258 bands, k·p interpolation between the k-points, spin-polarised): 3.7 min on 16 vCPUs (Intel Xeon).", "r²SCAN single point with independent-particle optics (40 atoms, 90 k-points, 1 k-point for the optics, 59 empty bands, spin-polarised): 3.8 min on 16 vCPUs (Intel Xeon).", "Together these used 2.7 vCPU-hours."]}}